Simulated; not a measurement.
{"formula": "C4H4BrCu3N6", "space_group": "P-1", "property": "electric field gradients and quadrupole couplings", "method": {"name": "r²SCAN+rVV10", "program": "dft", "known_error": "In our tests on 74 crystals, 83 quadrupole couplings of various elements lay typically 10% from the measured ones, and within 25% four times in five, though small ones can be far off."}, "notes": ["The gradients are for atoms at rest. Vzz is the tensor's principal value of largest size. A coupling is the size of eQVzz/h, for the isotope's tabulated quadrupole moment Q (Stone, IAEA, INDC(NDS)-0833, 2021). A site's number counts its element's sites in the structure's order.", "Our tests had no ²H, and no ¹⁴N in a molecule. Where water or a CH₃, NH₃ or NH₄ group turns, a measured coupling is an average, and can be far smaller.", "The remaining notes are on the crystal's structure and ground state.", "r²SCAN binds monovalent Cu in halides too weakly against divalent Cu and the metal, by 0.3 to 0.5 eV for each Cu atom in our tests against measurement. So it makes the real CuCl, CuBr and CuI unstable, and halides with less Cu too stable.", "r²SCAN+rVV10 puts Cu's and Ag's filled d levels too high, so such a compound's gap is typically 0.6 to 1.1 eV too narrow, and can close."], "caution": "Some of these results are doubtful; see the notes after them.", "values": {"sites": {"Cu1": {"Vzz_1e21_V_per_m2": -11.4, "asymmetry": 0.33, "Vzz_axis": "towards a neighbouring N", "isotope": "63Cu", "quadrupole_coupling_size_MHz": 60.4, "highest_NQR_line_MHz": 30.8}, "Cu2": {"Vzz_1e21_V_per_m2": 13.1, "asymmetry": 0.57, "Vzz_axis": "at 89° to its shortest bond (to N)", "isotope": "63Cu", "quadrupole_coupling_size_MHz": 69.8, "highest_NQR_line_MHz": 36.8}, "Cu3": {"Vzz_1e21_V_per_m2": -11.3, "asymmetry": 0.49, "Vzz_axis": "towards a neighbouring N", "isotope": "63Cu", "quadrupole_coupling_size_MHz": 59.9, "highest_NQR_line_MHz": 31.1}, "Cu4": {"Vzz_1e21_V_per_m2": -12.8, "asymmetry": 0.27, "Vzz_axis": "towards a neighbouring N", "isotope": "63Cu", "quadrupole_coupling_size_MHz": 67.9, "highest_NQR_line_MHz": 34.3}, "Cu5": {"Vzz_1e21_V_per_m2": -11.6, "asymmetry": 0.83, "Vzz_axis": "towards a neighbouring N", "isotope": "63Cu", "quadrupole_coupling_size_MHz": 61.5, "highest_NQR_line_MHz": 34.1}, "Cu6": {"Vzz_1e21_V_per_m2": -10.8, "asymmetry": 0.88, "Vzz_axis": "towards a neighbouring N", "isotope": "63Cu", "quadrupole_coupling_size_MHz": 57.5, "highest_NQR_line_MHz": 32.2}, "C1": {"Vzz_1e21_V_per_m2": -2.21, "asymmetry": 0.41}, "C2": {"Vzz_1e21_V_per_m2": -1.97, "asymmetry": 0.41}, "C3": {"Vzz_1e21_V_per_m2": -2.01, "asymmetry": 0.42}, "C4": {"Vzz_1e21_V_per_m2": -1.96, "asymmetry": 0.35}, "C5": {"Vzz_1e21_V_per_m2": -1.73, "asymmetry": 0.32}, "C6": {"Vzz_1e21_V_per_m2": -2.0, "asymmetry": 0.37}, "C7": {"Vzz_1e21_V_per_m2": -1.82, "asymmetry": 0.46}, "C8": {"Vzz_1e21_V_per_m2": -2.17, "asymmetry": 0.44}, "N1": {"Vzz_1e21_V_per_m2": 6.54, "asymmetry": 0.73, "isotope": "14N", "quadrupole_coupling_size_MHz": 3.23, "highest_NQR_line_MHz": 3.01}, "N2": {"Vzz_1e21_V_per_m2": 6.51, "asymmetry": 0.57, "isotope": "14N", "quadrupole_coupling_size_MHz": 3.22, "highest_NQR_line_MHz": 2.87}, "N3": {"Vzz_1e21_V_per_m2": 6.48, "asymmetry": 0.7, "isotope": "14N", "quadrupole_coupling_size_MHz": 3.2, "highest_NQR_line_MHz": 2.96}, "N4": {"Vzz_1e21_V_per_m2": 6.47, "asymmetry": 0.54, "isotope": "14N", "quadrupole_coupling_size_MHz": 3.2, "highest_NQR_line_MHz": 2.83}, "N5": {"Vzz_1e21_V_per_m2": -4.36, "asymmetry": 0.54, "isotope": "14N", "quadrupole_coupling_size_MHz": 2.16, "highest_NQR_line_MHz": 1.91}, "N6": {"Vzz_1e21_V_per_m2": -3.96, "asymmetry": 0.78, "isotope": "14N", "quadrupole_coupling_size_MHz": 1.96, "highest_NQR_line_MHz": 1.85}, "N7": {"Vzz_1e21_V_per_m2": 6.41, "asymmetry": 0.61, "isotope": "14N", "quadrupole_coupling_size_MHz": 3.17, "highest_NQR_line_MHz": 2.86}, "N8": {"Vzz_1e21_V_per_m2": 6.58, "asymmetry": 0.68, "isotope": "14N", "quadrupole_coupling_size_MHz": 3.25, "highest_NQR_line_MHz": 2.99}, "N9": {"Vzz_1e21_V_per_m2": -4.09, "asymmetry": 0.68, "isotope": "14N", "quadrupole_coupling_size_MHz": 2.02, "highest_NQR_line_MHz": 1.86}, "N10": {"Vzz_1e21_V_per_m2": -3.85, "asymmetry": 0.83, "isotope": "14N", "quadrupole_coupling_size_MHz": 1.91, "highest_NQR_line_MHz": 1.82}, "N11": {"Vzz_1e21_V_per_m2": 6.51, "asymmetry": 0.6, "isotope": "14N", "quadrupole_coupling_size_MHz": 3.22, "highest_NQR_line_MHz": 2.89}, "N12": {"Vzz_1e21_V_per_m2": 6.66, "asymmetry": 0.6, "isotope": "14N", "quadrupole_coupling_size_MHz": 3.29, "highest_NQR_line_MHz": 2.97}, "H1": {"Vzz_1e21_V_per_m2": 2.91, "asymmetry": 0.08, "isotope": "2H", "quadrupole_coupling_size_MHz": 0.201, "highest_NQR_line_MHz": 0.155}, "H2": {"Vzz_1e21_V_per_m2": 2.82, "asymmetry": 0.06, "isotope": "2H", "quadrupole_coupling_size_MHz": 0.195, "highest_NQR_line_MHz": 0.149}, "H3": {"Vzz_1e21_V_per_m2": 2.89, "asymmetry": 0.07, "isotope": "2H", "quadrupole_coupling_size_MHz": 0.2, "highest_NQR_line_MHz": 0.153}, "H4": {"Vzz_1e21_V_per_m2": 2.89, "asymmetry": 0.09, "isotope": "2H", "quadrupole_coupling_size_MHz": 0.2, "highest_NQR_line_MHz": 0.154}, "H5": {"Vzz_1e21_V_per_m2": 2.85, "asymmetry": 0.09, "isotope": "2H", "quadrupole_coupling_size_MHz": 0.197, "highest_NQR_line_MHz": 0.152}, "H6": {"Vzz_1e21_V_per_m2": 2.98, "asymmetry": 0.08, "isotope": "2H", "quadrupole_coupling_size_MHz": 0.206, "highest_NQR_line_MHz": 0.158}, "H7": {"Vzz_1e21_V_per_m2": 2.83, "asymmetry": 0.07, "isotope": "2H", "quadrupole_coupling_size_MHz": 0.196, "highest_NQR_line_MHz": 0.15}, "H8": {"Vzz_1e21_V_per_m2": 2.88, "asymmetry": 0.05, "isotope": "2H", "quadrupole_coupling_size_MHz": 0.199, "highest_NQR_line_MHz": 0.152}, "Br1": {"Vzz_1e21_V_per_m2": 12.9, "asymmetry": 0.46, "isotope": "79Br", "quadrupole_coupling_size_MHz": 96.1, "highest_NQR_line_MHz": 49.7}, "Br2": {"Vzz_1e21_V_per_m2": -12.5, "asymmetry": 0.64, "isotope": "79Br", "quadrupole_coupling_size_MHz": 93.1, "highest_NQR_line_MHz": 49.6}}}, "structure": {"cell": {"a": 7.162, "b": 8.592, "c": 14.029, "alpha": 85.28, "beta": 83.91, "gamma": 81.84}, "sites": [["Cu", "2i", 0.0342, 0.1492, 0.1931], ["Cu", "2i", 0.139, 0.0911, 0.6855], ["Cu", "2i", 0.2083, 0.4069, 0.0716], ["Cu", "2i", 0.2996, 0.5121, 0.4769], ["Cu", "2i", 0.3192, 0.9303, 0.2885], ["Cu", "2i", 0.3845, 0.8639, 0.84], ["C", "2i", 0.0062, 0.6473, 0.191], ["C", "2i", 0.1101, 0.6537, 0.6434], ["C", "2i", 0.2018, 0.9632, 0.0255], ["C", "2i", 0.2315, 0.8272, 0.5493], ["C", "2i", 0.2931, 0.208, 0.404], ["C", "2i", 0.3029, 0.6483, 0.1848], ["C", "2i", 0.3166, 0.1494, 0.9408], ["C", "2i", 0.4683, 0.3462, 0.3112], ["N", "2i", 0.0311, 0.7694, 0.2377], ["N", "2i", 0.0784, 0.7856, 0.6881], ["N", "2i", 0.1567, 0.8984, 0.6274], ["N", "2i", 0.1646, 0.0887, 0.0767], ["N", "2i", 0.1723, 0.5684, 0.1565], ["N", "2i", 0.2055, 0.6739, 0.5561], ["N", "2i", 0.2234, 0.7704, 0.2335], ["N", "2i", 0.239, 0.2094, 0.0217], ["N", "2i", 0.2967, 0.9959, 0.9397], ["N", "2i", 0.3546, 0.3504, 0.394], ["N", "2i", 0.3633, 0.1212, 0.3317], ["N", "2i", 0.4778, 0.2104, 0.2719], ["H", "2i", 0.0661, 0.5436, 0.6731], ["H", "2i", 0.1299, 0.3868, 0.8175], ["H", "2i", 0.1587, 0.8495, 0.0479], ["H", "2i", 0.1975, 0.1703, 0.4633], ["H", "2i", 0.3097, 0.8824, 0.4888], ["H", "2i", 0.3861, 0.2153, 0.8824], ["H", "2i", 0.4532, 0.6149, 0.1691], ["H", "2i", 0.4531, 0.5603, 0.7184], ["Br", "2i", 0.2618, 0.5973, 0.9116], ["Br", "2i", 0.39, 0.2664, 0.6419]], "relaxed_in": "r²SCAN+rVV10", "starting_structure": "a measured one from the Crystallography Open Database"}, "ground_state": {"method": "r²SCAN+rVV10", "program": "dft", "energy_above_hull_meV_per_atom": 212, "magnetic_order": "none"}, "notes_on_the_results": {"notes": ["By Löwdin's projections, Cu2's d orbitals hold 9.74 electrons, and dxy + dx²−y² − (dxz + dyz)/2 − dz² is −0.04, with z along the axis of Vzz; Cu4's d orbitals hold 9.71 electrons, and dxy + dx²−y² − (dxz + dyz)/2 − dz² is +0.24, with z along the axis of Vzz; Cu5's d orbitals hold 9.71 electrons, and dxy + dx²−y² − (dxz + dyz)/2 − dz² is +0.22, with z along the axis of Vzz. These counts move charge from anions to cations, so they compare only between sites with like neighbours, and to about 0.03 electron. A positive imbalance makes Vzz more positive, but uneven p orbitals, which aren't counted, often outweigh it.", "Where the asymmetry is near 1, Vzz's sign and axis say little.", "The remaining notes are on the crystal's structure and ground state.", "Its volume ends 6% smaller than in the measured structure from which it began."]}, "run_times": {"this_property": ["r²SCAN+rVV10 single point with electric field gradients (72 atoms, 60 k-points): 77 s on 16 vCPUs (AMD EPYC).", "r²SCAN+rVV10 single point (72 atoms, 60 k-points): 2.3 min on 16 vCPUs (AMD EPYC).", "Together these used 58 vCPU-minutes."]}}